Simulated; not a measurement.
{"material": "Rh(001) on BN(110) (zinc blende structure)", "family": "metal films on covalent crystals", "design": {"metal": "Rh(001)", "substrate": "cBN(110)"}, "interface": "Rh(001) on BN(110) (zinc blende structure)", "metal_structure": "fcc", "model": "A clean film on a clean face, at 0 K. It is strained to a common cell with at least six of its atoms to a layer, and never to a smaller one or a multiple of that, even where the two lattices match, so it usually meets the face at many different sites. The work of adhesion is the work to part them, or twice the metal's surface energy if that is less. The contact angle follows from it by the Young–Dupré equation.", "method": "r²SCAN+rVV10 with PAW at 450 eV, in the DFT code. The learned potential PET-MAD searched for the face's reconstruction and the film's placing, and DFT relaxed the lowest that it found, with the ceramic's lower half held and the film's outer layers rigid. There is no dipole correction. Each material's crystal and surface energy, and an insulator's band edges, were calculated once beforehand, and aren't among this design's timed runs.", "check_against_measurements": {"summary": "This method failed its check. The work of adhesion was compared with published wetting, mostly read at second hand. Nearly all is of liquid drops, whose works were divided by 0.78, the median ratio of the liquids' measured tensions to the calculated surface energies. On 27 pairs, changes were 0.65 J/m² off, where 0.45 was allowed and predicting none gives 0.61, and the values were 0.7 J/m² too high on average, perhaps because the measured faces were oxidised. Changes of metal on one crystal were 0.44 off, against 0.70, and changes of crystal 0.92, against 0.36. The angle was not scored, and the height and the barrier are unchecked. Only six of the listed crystals were compared, and no film of Sb, Bi or a compound.", "properties": {}}, "known_limit": "The work to part is the strained film's, while the metal's surface energy is the unstrained one. The contact angle, the cap on the work of adhesion and any interface energy therefore mix the two, and may be biased where the strain changes the film's area by over 5%, as it does in this cell. The size of that bias wasn't calculated.", "work_of_adhesion_J_per_m2": 2.53, "work_to_part_J_per_m2": 2.53, "work_to_part_before_sides_relax_J_per_m2": 3.6, "work_to_part_by_PET_MAD_J_per_m2": 1.74, "given_back_as_sides_relax_J_per_m2": {"film": 0.16, "ceramic": 0.9}, "contact_angle_degrees": 100, "metal_surface_energy_J_per_m2": 3.08, "ceramic_surface_energy_mean_of_both_faces_J_per_m2": 3.31, "first_layer_above_highest_ceramic_atom_angstrom": 1.86, "first_layer_to_nearest_ceramic_atom": {"Rh–B": {"least_angstrom": 2.11, "mean_angstrom": 2.32, "film_atoms": 6, "film_atoms_near_the_least": 4, "near_means_within_angstrom": 0.35}, "Rh–N": {"least_angstrom": 2.02, "mean_angstrom": 2.29, "film_atoms": 6, "film_atoms_near_the_least": 4, "near_means_within_angstrom": 0.35}}, "in_the_top_angstrom_of_a_cell_of_the_bare_face": "1 N and 1 B", "area_angstrom2": 46.0, "film_principal_strains": [0.0644, 0.0036], "angle_as_laid_between_film_shortest_in_plane_bond_and_face_shortest_repeat_degrees": 25.2, "k_mesh": [4, 4, 1], "electron_barrier_with_HSE06_edges_eV": 3.29, "ceramic_HSE06_gap_on_its_mesh_eV": 5.8, "barrier_range_over_the_middle_atoms_eV": 0.26, "barrier_definition": "The bulk's HSE06 conduction edge, lined up on the electrostatic potential at the slab's middle atoms, less the slab's r²SCAN+rVV10 Fermi level. The range is the span of those atoms' line-ups. That span is between single sites of a thin, relaxed slab, and isn't the mean's error. In 173 test designs the innermost atoms alone moved the mean by at most about 0.25 eV.", "bulk_HSE06_and_r2SCAN_edges_seconds_on_16_CPUs": 7, "structure_relaxed_by_PET_MAD": {"cell_angstrom": [[-5.101, 3.607, 0.0], [-2.55, -7.213, 0.0], [0.0, 0.0, 26.072]], "elements": ["B", "B", "B", "B", "B", "N", "N", "N", "N", "N", "B", "B", "B", "B", "B", "N", "N", "N", "N", "N", "B", "B", "B", "B", "B", "N", "N", "N", "N", "N", "B", "B", "B", "B", "B", "N", "N", "N", "N", "N", "B", "B", "B", "B", "B", "N", "N", "N", "N", "N", "B", "B", "B", "B", "B", "N", "N", "N", "N", "N", "B", "B", "B", "B", "B", "N", "N", "N", "N", "N", "Rh", "Rh", "Rh", "Rh", "Rh", "Rh", "Rh", "Rh", "Rh", "Rh", "Rh", "Rh", "Rh", "Rh", "Rh", "Rh", "Rh", "Rh", "Rh", "Rh", "Rh", "Rh", "Rh", "Rh"], "positions_angstrom": [[-3.825, -1.991, 5.712], [-3.825, 1.615, 5.712], [-1.275, -1.991, 5.712], [-3.825, -5.598, 5.712], [-6.375, -1.991, 5.712], [-5.1, -2.654, 5.5], [-5.1, 0.953, 5.5], [-2.55, -2.654, 5.5], [-2.55, 0.953, 5.5], [-2.55, -6.26, 5.5], [-5.1, -3.619, 6.72], [-5.1, -0.013, 6.72], [-2.55, -3.619, 6.72], [-2.55, -0.013, 6.72], [-5.1, 3.594, 6.72], [-3.825, -0.888, 6.745], [-6.375, -4.495, 6.745], [-1.275, -0.888, 6.745], [-3.825, -4.495, 6.745], [-6.375, -0.888, 6.745], [-3.825, -1.813, 8.065], [-3.825, 1.793, 8.065], [-1.275, -1.813, 8.065], [-3.825, -5.42, 8.065], [-6.376, -1.813, 8.065], [-5.1, -2.712, 8.053], [-5.1, 0.895, 8.053], [-2.55, -2.712, 8.053], [-2.55, 0.895, 8.053], [-2.55, -6.318, 8.053], [-5.101, -3.607, 9.327], [-5.101, 0.0, 9.327], [-2.55, -3.607, 9.327], [-2.55, 0.0, 9.327], [0.0, 0.0, 9.327], [-3.826, -0.902, 9.327], [-3.826, 2.705, 9.327], [-1.275, -0.902, 9.327], [-3.826, -4.508, 9.327], [-6.376, -0.902, 9.327], [-3.825, -1.805, 10.599], [-3.824, 1.797, 10.59], [-1.275, -1.809, 10.598], [-3.827, -5.414, 10.597], [-6.376, -1.806, 10.582], [-5.101, -2.704, 10.604], [-5.097, 0.899, 10.609], [-2.552, -2.701, 10.601], [-2.551, 0.896, 10.608], [-2.552, -6.314, 10.605], [-5.107, -3.622, 11.889], [-5.091, -0.006, 11.901], [-2.555, -3.602, 11.878], [-2.544, -0.031, 11.9], [-5.105, 3.584, 11.89], [-3.822, -0.901, 11.912], [-6.376, -4.495, 11.884], [-1.281, -0.9, 11.89], [-3.822, -4.486, 11.886], [-6.378, -0.863, 11.877], [-3.831, -1.915, 13.1], [-3.796, 1.709, 13.03], [-1.29, -1.861, 13.129], [-3.813, -5.473, 13.076], [-6.391, -1.897, 12.952], [-5.141, -2.663, 13.094], [-5.089, 0.959, 13.11], [-2.55, -2.721, 13.133], [-2.525, 0.942, 13.079], [-2.542, -6.281, 13.102], [-5.15, 0.675, 15.137], [-8.963, 1.99, 15.21], [-7.714, -0.382, 14.898], [-6.374, -2.862, 14.899], [-10.307, -1.72, 14.942], [-6.473, 2.974, 14.988], [-4.533, 2.554, 16.858], [-8.298, 3.765, 16.904], [-7.049, 1.348, 16.898], [-5.843, -1.075, 16.883], [-9.727, 0.059, 16.79], [-8.241, -2.237, 16.768], [-5.16, 0.732, 18.678], [-8.986, 1.935, 18.678], [-7.71, -0.47, 18.678], [-6.435, -2.874, 18.678], [-10.261, -1.672, 18.678], [-6.435, 3.137, 18.678], [-4.523, 2.536, 20.572], [-8.348, 3.738, 20.572], [-7.073, 1.333, 20.572], [-5.798, -1.071, 20.572], [-9.623, 0.131, 20.572], [-8.348, -2.273, 20.572]]}, "structure_relaxed_by_DFT": {"cell_angstrom": [[-5.101, 3.607, 0.0], [-2.55, -7.213, 0.0], [0.0, 0.0, 26.072]], "elements": ["B", "B", "B", "B", "B", "N", "N", "N", "N", "N", "B", "B", "B", "B", "B", "N", "N", "N", "N", "N", "B", "B", "B", "B", "B", "N", "N", "N", "N", "N", "B", "B", "B", "B", "B", "N", "N", "N", "N", "N", "B", "B", "B", "B", "B", "N", "N", "N", "N", "N", "B", "B", "B", "B", "B", "N", "N", "N", "N", "N", "B", "B", "B", "B", "B", "N", "N", "N", "N", "N", "Rh", "Rh", "Rh", "Rh", "Rh", "Rh", "Rh", "Rh", "Rh", "Rh", "Rh", "Rh", "Rh", "Rh", "Rh", "Rh", "Rh", "Rh", "Rh", "Rh", "Rh", "Rh", "Rh", "Rh"], "positions_angstrom": [[-3.825, -1.991, 5.712], [-3.825, 1.615, 5.712], [-1.275, -1.991, 5.712], [-3.825, -5.598, 5.712], [-6.375, -1.991, 5.712], [-5.1, -2.654, 5.5], [-5.1, 0.953, 5.5], [-2.55, -2.654, 5.5], [-2.55, 0.953, 5.5], [-2.55, -6.26, 5.5], [-5.1, -3.619, 6.72], [-5.1, -0.013, 6.72], [-2.55, -3.619, 6.72], [-2.55, -0.013, 6.72], [-5.1, 3.594, 6.72], [-3.825, -0.888, 6.745], [-6.375, -4.495, 6.745], [-1.275, -0.888, 6.745], [-3.825, -4.495, 6.745], [-6.375, -0.888, 6.745], [-3.825, -1.813, 8.065], [-3.825, 1.793, 8.065], [-1.275, -1.813, 8.065], [-3.825, -5.42, 8.065], [-6.376, -1.813, 8.065], [-5.1, -2.712, 8.053], [-5.1, 0.895, 8.053], [-2.55, -2.712, 8.053], [-2.55, 0.895, 8.053], [-2.55, -6.318, 8.053], [-5.101, -3.607, 9.327], [-5.101, 0.0, 9.327], [-2.55, -3.607, 9.327], [-2.55, 0.0, 9.327], [0.0, 0.0, 9.327], [-3.826, -0.902, 9.327], [-3.826, 2.705, 9.327], [-1.275, -0.902, 9.327], [-3.826, -4.508, 9.327], [-6.376, -0.902, 9.327], [-3.825, -1.808, 10.606], [-3.823, 1.792, 10.6], [-1.275, -1.81, 10.605], [-3.828, -5.417, 10.604], [-6.376, -1.81, 10.59], [-5.102, -2.706, 10.606], [-5.096, 0.898, 10.605], [-2.553, -2.703, 10.598], [-2.55, 0.895, 10.609], [-2.55, -6.316, 10.605], [-5.108, -3.623, 11.903], [-5.093, -0.013, 11.901], [-2.557, -3.606, 11.881], [-2.542, -0.035, 11.904], [-5.103, 3.576, 11.897], [-3.822, -0.903, 11.906], [-6.37, -4.504, 11.892], [-1.278, -0.905, 11.886], [-3.825, -4.493, 11.886], [-6.38, -0.867, 11.868], [-3.833, -1.901, 13.104], [-3.794, 1.703, 13.052], [-1.288, -1.858, 13.135], [-3.81, -5.466, 13.08], [-6.399, -1.866, 12.976], [-5.147, -2.647, 13.104], [-5.088, 0.953, 13.097], [-2.554, -2.723, 13.129], [-2.51, 0.928, 13.11], [-2.542, -6.285, 13.101], [-5.165, 0.709, 15.099], [-8.974, 1.994, 15.193], [-7.658, -0.38, 14.885], [-6.4, -2.867, 14.905], [-10.294, -1.636, 14.949], [-6.51, 3.054, 14.943], [-4.548, 2.581, 16.826], [-8.325, 3.791, 16.865], [-7.035, 1.386, 16.856], [-5.857, -1.052, 16.844], [-9.718, 0.085, 16.793], [-8.276, -2.207, 16.764], [-5.172, 0.762, 18.648], [-8.998, 1.964, 18.648], [-7.722, -0.441, 18.648], [-6.447, -2.845, 18.648], [-10.273, -1.643, 18.648], [-6.447, 3.166, 18.648], [-4.534, 2.565, 20.542], [-8.36, 3.767, 20.542], [-7.085, 1.363, 20.542], [-5.81, -1.042, 20.542], [-9.635, 0.16, 20.542], [-8.36, -2.244, 20.542]]}, "run_times": ["search of a film's placings with PET-MAD (94 atoms): 50 s on 16 vCPUs (AMD EPYC).", "r²SCAN+rVV10 relaxation of a slab, 5 runs (24 to 94 atoms): 27 to 204 s each on 16 vCPUs (AMD EPYC, Intel Xeon).", "r²SCAN+rVV10 levels of a slab (94 atoms): 61 s on 16 vCPUs (Intel Xeon)."]}